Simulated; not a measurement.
{"property": "cleavage", "host": "TaSi2", "host_structure": "C40", "plane": "(0 0 0 1)", "series": ["The cleavage of C40 TaSi2", "The cleavage of C40 crystals on (0 0 0 1)"], "definition": "The work of separation is the energy to part the crystal at a cut, per unit area, and so is the sum of the two new faces' energies. The rigid one moves the two sides apart with no atom relaxed, and the traction is its slope with the opening. The cut is the one with the lowest relaxed work that was found in the plane's own cell, and the lowest work also counts any wider cell that was searched. Griffith's toughness is the stress intensity at which a sharp mode-I crack on this plane releases the lowest work, by anisotropic elasticity in plane strain. It is given as a range over the directions of the crack's front. It leaves out lattice trapping and plastic flow, so a ductile metal's real toughness is far higher. The z axis is the plane's normal, so a slab's upper face is (0 0 0 1).", "method": "r²SCAN in VASP 6.6.1 (a patched build), on 27 atoms that are 19.7 Å thick, in a cell of 4.78 × 4.78 Å at 60°, with about 12.5 Å of vacuum once they're apart. The learned potential PET-MAD ranked 4 cuts of the plane's own cell, and searched the lowest for other forms, in 152 relaxations from shakes and bursts of heat. It searched 2 doubled cells likewise, for reconstructions and stepped cuts, in 274 more. r²SCAN then relaxed the starts that are listed, and every value and structure here is DFT's. No atom was added or removed, and a reconstruction of a longer period would be missed. Proposed forms in which a layer peels off were left out, since in a metastable crystal they begin another phase. So were clean faces on which the search's heat or hard shakes had put an atom on another element's site, or sunk one metal below another, which takes diffusion. The slab's middle, with 9 of its atoms, was held as in the crystal. The rest was relaxed on 25 k-points, and the energy is on 64 k-points, with Methfessel–Paxton smearing of 0.2 eV and, where its faces differ, a dipole correction. A relaxation had that only if the slab has a gap and its two vacuum levels differ by over 1 eV. The closed cell has the same points in the plane, and its cut was opened by lengthening its third vector, with fewer points along that as it opens, which can move the curve's tail by up to 3% of the work. All values are from plane waves to 600 eV and the PAW datasets Ta_sv_GW and Si. Stresses were corrected for the basis's Pulay stress. Moments, parallel on each face, were tried on any d elements among the atoms that lose bonds. A magnetic state is given if it's over 4 meV lower, so where moments are just setting in, a traction can be too high by a few per cent of the peak. PBEsol, RPBE and r²SCAN+rVV10 repeated the key energies, and the traction at r²SCAN's peak, as single points on its structures, strained to their own lattices, but for r²SCAN+rVV10, which is on r²SCAN's. The other functionals had the starting moments of r²SCAN's magnetic states, and tried no others. Bader's charges are from critic2. Neighbours are listed out to 3.11 Å, or to 1.22 times the nearest one's distance if that is more, and gaps are those on the k-mesh. There is no spin–orbit coupling, zero-point motion or temperature.", "known_errors": "The main method missed its check against published measurements, most of them taken from abstracts or at second hand: Griffith's toughness was off by 64% (1.3 MPa√m) at the median of 12 measured planes of metallic crystals, and too low in 9, as plastic flow adds to the real one, and the order was right in 60% of the pairs whose measurements differ by over 30%. The plane of lowest toughness was one that is seen to cleave most readily in 36 of 47 crystals. In a sample of planes, a finer k-mesh or a thicker slab moved the work by under 1%, but by 3% where a face reconstructs deeply. Single points in a second code, our DFT code, on the same structures gave most works within 2%, and all within about 4%. With dispersion a slab still attracts its images: twice the vacuum raised such functionals' works by up to 0.013 J/m², which is 3% of a layered crystal's. A harder search of the wider cells was then added wherever a wider form competes, except in metallic elements, but such a plane may have a still lower one. The traction is that of the cut of the lowest rigid work, and on the learned potential another cut's peak is over 10% lower in 4% of planes.", "rigid_work_of_separation_J_per_m2": {"r2SCAN": 5.29, "PBEsol": 5.46, "RPBE": 4.63, "r2SCAN+rVV10": 5.82}, "relaxed_work_of_separation_J_per_m2": {"r2SCAN": 5.02, "PBEsol": 5.21, "RPBE": 4.38, "r2SCAN+rVV10": 5.55}, "agreement_on_the_lowest_work": "The methods span 1.17 J/m², or 23% of their mean size.", "peak_traction_GPa": {"r2SCAN": 39.4, "PBEsol": 39.7, "RPBE": 35.7, "r2SCAN+rVV10": 40.5}, "agreement_on_the_traction": "The methods span 4.8 GPa, or 12% of their mean size.", "opening_at_the_peak_r2SCAN_ang": 0.54, "Griffith_toughness_r2SCAN_MPa_sqrt_m": [1.45, 1.45], "stiffness_along_the_normal_r2SCAN_GPa": 483, "cut": {"bonds_broken_in_the_cell": "2 Si–Si of 2.55 Å, 4 Ta–Si of 2.60 Å", "outermost_atoms": "1 Ta + 2 Si on both faces", "gap_between_its_atomic_planes_ang": 2.19, "bonds_broken_per_nm2": 30.4, "rigid_work_per_broken_bond_r2SCAN_eV": 1.09}, "perfect_crystal_r2SCAN": {"space_group": "P6_222 (180)", "conventional_cell_to_which_the_indices_refer": {"a_ang": 4.777, "c_ang": 6.555, "gamma": 120.0}, "atoms": [{"element": "Ta", "neighbours_ang": "4 Si at 2.603, 4 Si at 2.724, 2 Si at 2.828", "bader_charge_e": 0.93}, {"element": "Si", "neighbours_ang": "2 Si at 2.547, 2 Ta at 2.603, 1 Si at 2.619, 2 Ta at 2.724, 1 Ta at 2.828, 2 Si at 2.830", "bader_charge_e": -0.46}]}, "rigid_opening_r2SCAN": {"columns": ["opening_ang", "energy_J_per_m2", "traction_GPa"], "rows": ["0 | 0.0 | 0.18", "0.15 | 0.183 | 22.0", "0.3 | 0.615 | 34.0", "0.45 | 1.169 | 38.8", "0.54 | 1.522 | 39.4", "0.6 | 1.758 | 39.2", "0.8 | 2.518 | 36.3", "1.05 | 3.348 | 29.8", "1.4 | 4.194 | 18.6", "1.9 | 4.835 | 7.31", "2.6 | 5.127 | 2.16", "3.6 | 5.243 | 0.56", "apart | 5.286 | –"]}, "starts_on_the_coarser_mesh_r2SCAN": [{"start": "the rigid cut", "work_J_per_m2": 5.02, "ended": "as the one given"}, {"start": "the rigid cut", "cut": {"bonds_broken_in_the_cell": "2 Si–Si of 2.55 Å, 4 Ta–Si of 2.60 Å, 1 Si–Si of 2.62 Å, 2 Ta–Si of 2.72 Å, 2 Si–Si of 2.83 Å, 1 Ta–Si of 2.83 Å", "outermost_atoms": "1 Ta + 1 Si on the upper face and 1 Si on the lower", "shape": "it shares one atomic plane's atoms between the sides"}, "work_J_per_m2": 5.32}, {"start": "the rigid cut", "cut": {"bonds_broken_in_the_cell": "2 Si–Si of 2.55 Å, 4 Ta–Si of 2.60 Å, 1 Si–Si of 2.62 Å, 2 Ta–Si of 2.72 Å, 1 Ta–Si of 2.83 Å, 2 Si–Si of 2.83 Å", "outermost_atoms": "1 Si on the upper face and 1 Ta + 1 Si on the lower", "shape": "it shares one atomic plane's atoms between the sides"}, "work_J_per_m2": 5.32}, {"start": "the potential's lowest", "work_J_per_m2": 5.03}, {"start": "the potential's lowest", "cut": {"bonds_broken_in_the_cell": "2 Si–Si of 2.55 Å, 4 Ta–Si of 2.60 Å, 1 Si–Si of 2.62 Å, 2 Ta–Si of 2.72 Å, 2 Si–Si of 2.83 Å, 1 Ta–Si of 2.83 Å", "outermost_atoms": "1 Ta + 1 Si on the upper face and 1 Si on the lower", "shape": "it shares one atomic plane's atoms between the sides"}, "work_J_per_m2": 5.3}, {"start": "the potential's lowest", "cut": {"bonds_broken_in_the_cell": "2 Si–Si of 2.55 Å, 4 Ta–Si of 2.60 Å, 1 Si–Si of 2.62 Å, 2 Ta–Si of 2.72 Å, 2 Si–Si of 2.83 Å, 1 Ta–Si of 2.83 Å", "outermost_atoms": "1 Ta + 1 Si on the upper face and 1 Si on the lower", "shape": "it shares one atomic plane's atoms between the sides"}, "work_J_per_m2": 5.3}, {"start": "a trial of moments", "work_J_per_m2": 5.02}, {"start": "a shake of the best", "work_J_per_m2": 5.02}], "relaxed_slab_r2SCAN": {"work_function_eV": 4.22, "outermost_atoms_of_either_face": [{"element": "Si", "depth_ang": 0.0, "moved_outwards_ang": 0.09, "moved_sideways_ang": 0.13, "neighbours_ang": "1 Si at 2.621, 1 Si at 2.646, 1 Ta at 2.662, 1 Ta at 2.711, 1 Ta at 2.761, 1 Si at 2.768, 1 Ta at 2.820, 1 Si at 2.865", "bader_charge_e": -0.42}, {"element": "Ta", "depth_ang": 0.17, "moved_outwards_ang": -0.09, "moved_sideways_ang": 0.0, "neighbours_ang": "2 Si at 2.518, 2 Si at 2.711, 2 Si at 2.761, 2 Si at 2.820", "bader_charge_e": 0.83}, {"element": "Si", "depth_ang": 2.25, "moved_outwards_ang": 0.02, "moved_sideways_ang": 0.02, "neighbours_ang": "1 Ta at 2.518, 1 Si at 2.549, 1 Si at 2.586, 1 Si at 2.621, 1 Ta at 2.623, 2 Ta at 2.716, 1 Ta at 2.845, 2 Si at 2.848", "bader_charge_e": -0.46}, {"element": "Ta", "depth_ang": 2.27, "moved_outwards_ang": 0.0, "moved_sideways_ang": 0.0, "neighbours_ang": "2 Si at 2.597, 2 Si at 2.662, 4 Si at 2.716, 2 Si at 2.845", "bader_charge_e": 0.96}], "structure": {"cell_ang": [[4.777, 0.0, 0.0], [2.389, 4.137, 0.0], [0.0, 0.0, 30.0]], "atoms_ang": ["Ta -1.194 -2.069 6.337", "Si -3.520 -0.686 6.164", "Si -1.258 0.686 6.164", "Ta -1.194 2.069 8.438", "Si -1.119 -0.648 8.415", "Si -3.659 0.648 8.415", "Ta -2.389 0.000 10.617", "Si -2.377 -2.820 10.611", "Si -2.400 2.820 10.611", "Ta -1.194 -2.069 12.805", "Si -3.643 -0.655 12.805", "Si -1.134 0.655 12.805", "Ta -1.194 2.069 14.990", "Si -1.134 -0.655 14.990", "Si -3.643 0.655 14.990", "Ta -2.389 0.000 17.175", "Si -2.389 -2.828 17.175", "Si -2.389 2.828 17.175", "Ta -1.194 -2.069 19.363", "Si -3.631 -0.649 19.369", "Si -1.146 0.649 19.369", "Ta -1.194 2.069 21.543", "Si -1.121 -0.645 21.565", "Si -3.657 0.645 21.565", "Ta -2.389 0.000 23.644", "Si -2.354 -2.705 23.817", "Si -2.423 2.705 23.817"]}}, "run_times": ["r²SCAN relaxation of the crystal, in VASP (9 atoms): 604 s on 32 vCPUs (AMD EPYC).", "a search of cuts and their faces on the learned potential PET-MAD (27 atoms): 692 s on 16 vCPUs (Intel Xeon).", "r²SCAN relaxation of a slab, in VASP, 7 runs (27 atoms): 634 to 2,619 s each on 32 vCPUs (AMD EPYC, Intel Xeon).", "r²SCAN trial of moments, in VASP (27 atoms): 800 s on 32 vCPUs (AMD EPYC).", "r²SCAN relaxation of a slab, from a shake, in VASP (27 atoms): 767 s on 32 vCPUs (AMD EPYC).", "r²SCAN single point of a slab, in VASP, 5 runs (27 atoms): 196 to 1,715 s each on 32 vCPUs (AMD EPYC).", "r²SCAN single point of the closed cell, in VASP (27 atoms): 172 s on 32 vCPUs (AMD EPYC).", "r²SCAN single point of a partly opened cut, in VASP, 11 runs (27 atoms): 250 to 424 s each on 32 vCPUs (AMD EPYC, Intel Xeon).", "PBEsol relaxation of the crystal, in VASP (9 atoms): 117 s on 32 vCPUs (AMD EPYC).", "PBEsol single point of the closed cell, in VASP (27 atoms): 163 s on 32 vCPUs (AMD EPYC).", "PBEsol single point of a slab, in VASP, 2 runs (27 atoms): 230 to 235 s each on 32 vCPUs (AMD EPYC).", "PBEsol single point of a partly opened cut, in VASP (27 atoms): 253 s on 32 vCPUs (AMD EPYC).", "RPBE relaxation of the crystal, in VASP (9 atoms): 113 s on 32 vCPUs (Intel Xeon).", "RPBE single point of the closed cell, in VASP (27 atoms): 102 s on 32 vCPUs (AMD EPYC).", "RPBE single point of a slab, in VASP, 2 runs (27 atoms): 311 to 360 s each on 32 vCPUs (AMD EPYC, Intel Xeon).", "RPBE single point of a partly opened cut, in VASP (27 atoms): 164 s on 32 vCPUs (Intel Xeon).", "r²SCAN+rVV10 single point of the closed cell, in VASP (27 atoms): 199 s on 32 vCPUs (AMD EPYC).", "r²SCAN+rVV10 single point of a slab, in VASP, 2 runs (27 atoms): 432 to 512 s each on 32 vCPUs (AMD EPYC).", "r²SCAN+rVV10 single point of a partly opened cut, in VASP (27 atoms): 313 s on 32 vCPUs (AMD EPYC).", "a search of faces in a wider cell on the learned potential PET-MAD, 2 runs (54 atoms): 545 to 659 s each on 16 vCPUs (AMD EPYC).", "r²SCAN phonons and stiffness of the unstrained crystal, in VASP (36 atoms): 4,470 s on 32 vCPUs (AMD EPYC)."]}